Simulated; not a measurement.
{"film": "amorphous In–Ga–Zn oxide (In:Ga:Zn = 2:1:2)", "defect": "one H in an oxygen vacancy", "method": "Plane-wave PAW DFT in VASP 6.6.1, with the potentials In_d, Ga_d_GW, Zn, O and H, at 450 eV, in a periodic amorphous cell of about 72 metal atoms, made self-consistent at the one k-point (¼, ¼, ¼). Each run begins with a rough one in PBEsol, which in a charged cell gives a BRMIX warning, as it starts from neutral atoms. Every run is a single point at a structure that r²SCAN relaxed in our DFT code, in a cell that a learned potential had quenched. A defect's structure is a minimum from a search about one site. It needn't be the lowest there, nor its charge the stable one. The cell has one defect for about 100 O, and a uniform background cancels any charge. Its O are matched to the perfect film's by the least movement, which also names any vacant site, and a distance from the defect is from the nearest of that site and its H. r²SCAN and LAK are meta-GGAs, and HSE06 is a screened hybrid. A quadrupole coupling, as NMR sees it, is C_Q = eQV_zz/h, where V_zz is the largest principal value in size of the electric field gradient at the nucleus, with the atoms at rest and no spin. η is that tensor's asymmetry, from 0 to 1, and near 1 the sign of C_Q means little. Q is 2.85783 for ²H, −25.58 for ¹⁷O, 772 for ¹¹⁵In, 107 for ⁷¹Ga and 122 for ⁶⁷Zn, in mb (Pyykkö, Mol. Phys. 116, 1328, 2018), the last good to 8%. The cores are frozen, so their polarisation is left out. The atoms described are any H, any hydroxyl's O, the nearest metal to any H on metal and, where electrons are trapped, the nearby metal or pair of metals whose spheres gain most s electrons in r²SCAN. Beside an H, those must also match the metals that hold the electrons in our DFT code. If that leaves no O or no metal, the most changed one is added, which is that within 4 Å whose 1s level the defect moves most, up or down. In, Ga and Zn count as bonded to O within 2.65, 2.35 and 2.5 Å, and to H within 2.45, 2.2 and 2.25, and H to O within 1.3.", "film's_making": "The film is modelled by 7 cubic, periodic and stoichiometric cells of 161 atoms, with no surface and no hydrogen of their own. A learned potential cooled each from a melt, at 10 K/ps from 1,900 to 700 K, at no pressure. 1 more of this film's cells was dropped for beginning to crystallise. r²SCAN relaxed the cells to zero pressure, though a cube keeps a shear stress of about 1 GPa, and aged them: it put a vacancy (neutral, and +2) or a proton at each O, or a hydride beside each metal atom, relaxed, undid that and relaxed again, and kept any form that was over 0.04 eV lower with no O–O or metal–metal bond. A wider search can still find lower ones. A sputtered or ALD film isn't made so, and its structure may differ.", "known_errors": "Against PySCF's r²SCAN with all electrons in 11 small molecules, the gradients at In, Ga and Zn were on average 10 to 12% too small with the usual potentials, and 2 to 4% with semicore ones, which free the next s and p shells. With either they were about 4% too small at O, and 3% too large at H. In four cells of amorphous InGaZnO₄, semicore potentials raised In's by 10%, Ga's by 9% and Zn's by 4%. No value here is corrected for that. In five defects' cells with the usual potentials, a cutoff of 600 eV or four k-points moved an element's in r²SCAN by under 1% on average. No larger cell was tried, and no second code has repeated a film.", "lab_check": "Against seven measured couplings of Zn, Ga and O in crystalline oxides and hydroxides, r²SCAN's median miss was 20%, which misses our bar of 15%, LAK's 20% and HSE06's 18%. r²SCAN's were 20 to 26% too small at three Ga, 43% at the one Zn, and up to 17% too large at three O. With semicore potentials, which we tried afterwards, its median miss was 18%. We found none at In or H, or in a film.", "series": "Quadrupole couplings: single H atoms in oxygen vacancies in amorphous In–Ga–Zn oxide (In:Ga:Zn = 2:1:2)", "cell": {"name": "cell 6, site 78", "atoms_with_no_defect": "In28 Ga14 Zn28 O91", "side_Å": 12.82, "film's_density_g/cm³": 6.03}, "charge": "−1", "hydrogen_is": "H on metal", "metals_about_the_vacant_site_in_the_perfect_film": "InZn3", "atoms_within_4_Å_of_the_defect_or_described_below,_by_their_numbers_in_this_cell,_xyz_in_Å": "the vacant site: 0.17 1.37 1.74; H 160: 0.00 0.00 0.00; Zn 49: 1.48 0.42 -0.05; Zn 47: 0.84 2.67 1.24; In 5: 0.68 0.84 3.54; Zn 68: -1.73 2.74 2.57; O 99: 2.64 1.97 0.59; O 157: 2.69 -1.08 0.59; O 142: 1.94 1.25 -1.87; O 151: -1.10 2.26 4.30; O 75: 0.06 -3.04 -0.04; O 114: -2.15 0.15 -2.26; O 138: 0.36 3.58 -0.47; Ga 31: 1.67 -2.65 0.67; O 121: -0.18 -1.15 3.79; O 82: 1.34 4.50 1.80; O 84: -1.67 4.22 1.38; Zn 63: 3.49 2.91 2.04; In 18: -2.57 -1.83 -2.01; In 15: 1.69 -0.10 -3.37; O 72: 2.50 -0.74 3.85; Zn 42: 0.35 -3.27 -1.91; O 74: -3.05 2.32 -0.34; O 97: 1.19 -2.03 -3.13; Zn 54: 3.60 -0.47 2.28", "about_this_form": ["Its H is bonded as at charge +1, and metals nearby trap the two further electrons. Except in Ga-rich films with no In, such forms nearly always lie over their site's form at +1 in HSE06, even with the Fermi level at the conduction edge."], "nuclei": [{"nucleus": "²H of atom 160", "is": "an H on metal", "neighbours_(and_how_many_O_each_metal_has)": "Zn at 1.54 Å (3 O); nearest O at 2.96 and 2.96 Å", "C_Q_MHz": {"r²SCAN": 0.07, "LAK": 0.072, "HSE06": 0.071}, "η": {"r²SCAN": 0.01, "LAK": 0.01, "HSE06": 0.01}}, {"nucleus": "¹⁷O of atom 142", "is": "the most changed O within 4 Å", "neighbours_(and_how_many_O_each_metal_has)": "In at 2.03 Å (4 O), Zn at 2.05 Å (3 O), In at 2.13 Å (5 O), In at 2.29 Å (6 O)", "from_the_defect_Å": 2.96, "in_the_perfect_film": "Zn at 2.03 Å (4 O), In at 2.05 Å (4 O), In at 2.20 Å (5 O), In at 2.41 Å (6 O)", "moved_from_there_Å": 0.31, "in_the_perfect_film_in_r²SCAN": {"C_Q_MHz": 2.18, "η": 0.41}, "C_Q_MHz": {"r²SCAN": -2.42, "LAK": -2.25, "HSE06": -2.59}, "η": {"r²SCAN": 0.77, "LAK": 0.74, "HSE06": 0.77}}, {"nucleus": "⁶⁷Zn of atom 49", "is": "the nearest metal to an H on metal", "neighbours": "O at 2.03, 2.03 and 2.05 Å; H at 1.54 Å; nearest metal Zn at 2.67 Å", "from_the_defect_Å": 1.54, "in_the_perfect_film": "O at 1.91, 2.00, 2.03 and 2.08 Å; nearest metal Zn at 2.60 Å", "moved_from_there_Å": 0.39, "in_the_perfect_film_in_r²SCAN": {"C_Q_MHz": 18.4, "η": 0.77}, "C_Q_MHz": {"r²SCAN": -31.6, "LAK": -31.6, "HSE06": -33.3}, "η": {"r²SCAN": 0.77, "LAK": 0.78, "HSE06": 0.72}}, {"nucleus": "¹¹⁵In of atom 5", "is": "a metal with a share of the trapped electrons", "neighbours": "O at 2.19, 2.22, 2.40 and 2.44 Å; nearest metal Zn at 2.94 Å", "from_the_defect_Å": 1.94, "in_the_perfect_film": "O at 2.15, 2.16, 2.16, 2.24 and 2.27 Å; nearest metal Zn at 3.11 Å", "moved_from_there_Å": 0.23, "s_electrons_gained_in_r²SCAN": 0.18, "in_the_perfect_film_in_r²SCAN": {"C_Q_MHz": 196, "η": 0.79}, "C_Q_MHz": {"r²SCAN": -250, "LAK": -262, "HSE06": -270}, "η": {"r²SCAN": 0.62, "LAK": 0.59, "HSE06": 0.61}}], "other_atoms_within_4_Å": {"columns": "the atom (and its neighbours), its distance from the defect in Å, C_Q in MHz in the perfect film in r²SCAN, the same here in r²SCAN, LAK and HSE06, and η here in r²SCAN", "rows": ["Zn 47 (3 O, was 4 O) 1.54 -18.7 12.2 12.6 12.6 0.57", "Zn 68 (3 O, was 4 O) 2.49 26.1 46.2 46.6 46.9 0.38", "O 99 (InZn3) 2.79 2.87 4.48 4.25 4.61 0.46", "O 157 (InGaZn2, was GaZn2) 2.96 3.74 -2.11 -2.03 -2.18 0.32", "O 151 (In3Zn) 3.00 1.76 1.41 1.32 1.44 0.70", "O 75 (GaZn2) 3.04 4.16 4.70 4.34 4.86 0.49", "O 114 (In2Zn) 3.12 3.74 4.38 4.08 4.50 0.63", "O 138 (In2GaZn) 3.13 -1.97 1.68 1.69 1.63 0.59", "Ga 31 (4 O) 3.20 15.5 18.4 18.4 19.2 0.95", "O 121 (In2Ga) 3.27 4.56 4.53 4.17 4.80 0.49", "O 82 (Ga2Zn, was Ga2Zn2) 3.34 3.15 -3.66 -3.57 -3.78 0.95", "O 84 (InGaZn) 3.41 4.74 5.15 4.90 5.28 0.22", "Zn 63 (4 O) 3.67 15.6 -22.3 -22.7 -23.2 0.72", "In 18 (4 O) 3.74 243 265 262 282 0.36", "In 15 (4 O) 3.77 -245 -244 -241 -261 0.54", "O 72 (In3Zn) 3.78 -2.26 -2.99 -2.83 -3.10 0.34", "Zn 42 (4 O) 3.80 -17.5 -16.8 -17.0 -17.7 0.20", "O 74 (InGaZn) 3.84 4.52 4.47 4.08 4.69 0.45", "O 97 (In2Zn) 3.92 6.02 6.31 5.86 6.57 0.62", "Zn 54 (4 O) 3.93 11.2 14.2 14.6 14.4 0.08"]}, "run_times": ["r²SCAN ground state, with core levels and field gradients, in VASP, 2 runs (161 atoms): 481 to 846 s each on 16 vCPUs (AMD EPYC, Intel Xeon).", "LAK ground state, with core levels and field gradients, in VASP (161 atoms): 694 s on 16 vCPUs (AMD EPYC).", "HSE06 ground state, with core levels and field gradients, in VASP (161 atoms): 2,408 s on 16 vCPUs (AMD EPYC)."]}